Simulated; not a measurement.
{"formula": "MnGa2Al6", "space_group": "P-62m", "property": "phonon spectrum", "method": {"name": "harmonic phonons by finite displacements in r²SCAN", "program": "Our DFT code for the forces and phonopy 4.13 for the interpolation, with our own scripts for the force constants and sums", "known_error": "In our tests of r²SCAN, 11 of 136 crystals with a measured structure had an imaginary mode, and in 7 crystals whose lowest mode was at 20i to 73i cm⁻¹, VASP's lay within 9 cm⁻¹ of it."}, "notes": ["The force constants are from frozen waves at 6 distinct wavevectors, on a superlattice that is at least 11 Å across. The softest waves were calculated again with more k-points.", "The electrons are smeared by 0.15 eV, which weakens any anomaly that comes from the Fermi surface.", "The zone's boundary is listed only where a wave doubles the cell.", "The k-points can move a metal's low modes far: in our tests a denser mesh raised one by half in one metal, and made a large imaginary one real in another.", "The dispersion's lines are in the reciprocal axes of the conventional cell, and run from Γ up to the wave that doubles the primitive cell. A point with * is interpolated, which is least sure for the lowest branches, and can make a real mode imaginary.", "A negative frequency is an imaginary one.", "The remaining notes are on the crystal's structure and ground state.", "r²SCAN can give a metal moments that are too large, or that the real one lacks, and can choose the wrong order."], "caution": "Some of these results are doubtful; see the notes after them.", "values": {"has_imaginary_modes": true, "most_imaginary_frequency_cm-1": -31, "most_imaginary_at": "A", "highest_frequency_cm-1": 323, "optical_frequencies_at_gamma_cm-1": [80, 105, 116, 116, 131, 131, 158, 165, 166, 166, 187, 187, 200, 225, 225, 245, 245, 246, 259, 292, 292, 303, 306, 306], "frequencies_at_zone_boundary_cm-1": {"A": [-31, 64, 73, 123, 123, 138, 138, 150, 150, 185, 185, 189, 189, 206, 226, 226, 233, 246, 251, 266, 266, 271, 296, 296, 302, 310, 310], "L": [-22, 67, 80, 125, 135, 135, 137, 145, 148, 185, 187, 194, 197, 206, 206, 230, 236, 240, 261, 263, 269, 279, 294, 297, 299, 303, 316], "M": [49, 50, 75, 84, 89, 108, 123, 131, 137, 151, 160, 162, 178, 181, 193, 194, 195, 225, 232, 240, 243, 266, 294, 301, 307, 313, 323]}, "dispersion_cm-1": {"(ζ, 0, 0)": {"ζ = 0": [0, 0, 0, 80, 105, 116, 116, 131, 131, 158, 165, 166, 166, 187, 187, 200, 225, 225, 245, 245, 246, 259, 292, 292, 303, 306, 306], "ζ = 1/4*": [29, 31, 70, 79, 94, 108, 118, 131, 135, 147, 160, 163, 181, 190, 191, 195, 206, 221, 240, 245, 245, 263, 291, 294, 306, 310, 316], "ζ = 1/2": [49, 50, 75, 84, 89, 108, 123, 131, 137, 151, 160, 162, 178, 181, 193, 194, 195, 225, 232, 240, 243, 266, 294, 301, 307, 313, 323]}, "(ζ, ζ, 0)": {"ζ = 0": [0, 0, 0, 80, 105, 116, 116, 131, 131, 158, 165, 166, 166, 187, 187, 200, 225, 225, 245, 245, 246, 259, 292, 292, 303, 306, 306], "ζ = 1/3*": [54, 73, 73, 76, 76, 98, 126, 135, 135, 161, 168, 168, 177, 182, 182, 195, 195, 222, 226, 226, 243, 277, 297, 297, 307, 320, 320], "ζ = 1/2": [49, 50, 75, 84, 89, 108, 123, 131, 137, 151, 160, 162, 178, 181, 193, 194, 195, 225, 232, 240, 243, 266, 294, 301, 307, 313, 323]}, "(0, 0, ζ)": {"ζ = 0": [0, 0, 0, 80, 105, 116, 116, 131, 131, 158, 165, 166, 166, 187, 187, 200, 225, 225, 245, 245, 246, 259, 292, 292, 303, 306, 306], "ζ = 1/4": [72, 72, 87, 89, 113, 129, 129, 169, 169, 171, 171, 181, 185, 189, 189, 221, 232, 232, 255, 274, 274, 277, 280, 280, 284, 305, 305], "ζ = 1/2": [-31, 64, 73, 123, 123, 138, 138, 150, 150, 185, 185, 189, 189, 206, 226, 226, 233, 246, 251, 266, 266, 271, 296, 296, 302, 310, 310]}}, "density_of_states": {"bin_width_cm-1": 20, "percent_of_modes": [0, 1, 2, 4, 6, 4, 8, 7, 6, 14, 7, 7, 5, 7, 11, 9, 0], "percent_imaginary": 0.5}, "mean_frequency_cm-1": null, "zero_point_energy_meV_per_atom": null, "vibrational_entropy_J_per_K_mol_atoms": null, "isochoric_heat_capacity_J_per_K_mol_atoms": null}, "structure": {"cell": {"a": 7.362, "c": 2.995}, "sites": [["Mn", "1a", 0, 0, 0], ["Ga", "2d", "1/3", "2/3", 0.5], ["Al", "3f", 0.3619, 0, 0], ["Al", "3g", 0.7169, 0, 0.5]], "relaxed_in": "r²SCAN", "starting_structure": "a calculated one from the Alexandria database"}, "ground_state": {"method": "r²SCAN", "program": "our DFT code", "energy_above_hull_meV_per_atom": 88, "magnetic_order": "ferromagnetic"}, "notes_on_the_results": {"notes": ["There are imaginary modes at 2 of the 6 wavevectors that were calculated. The lowest calculated mode is 31i cm⁻¹ at A. It has 73% of its kinetic energy on Mn and 27% on Al. Mn moves furthest. So in r²SCAN the crystal would distort at 0 K, but that functional can invent such a mode in a magnetic metal. In our test it gave a stable ferromagnet (hcp Co) a mode of about 250i cm⁻¹ in two codes, where PBEsol has a real one at 266 cm⁻¹.", "The sums over the modes don't count as values, since they need every mode to be real. With every imaginary mode, which is 0.5% of all, taken as a real one of the same size, the sums over the zone give a mean frequency of 195 cm⁻¹, a zero-point energy of 36.4 meV per atom, and at 298 K an entropy of 30.1 and a heat capacity of 23.0 J/(K·mol of atoms).", "The forces are those of its calculated ferromagnetic order at 0 K."]}, "run_times": {"this_property": ["Our DFT code, r²SCAN single point (9 atoms, 960 k-points, spin-polarised): 73 s on 4 vCPUs (Intel Xeon).", "Our DFT code, r²SCAN single point, 51 runs (spin-polarised): from 41 s (9 atoms, 960 k-points) to 9.2 min (36 atoms, 240 k-points) on 16 vCPUs, summing to 3.7 h.", "phonopy, phonon spectrum and thermal properties from given force constants (9 atoms): 2 s on 4 vCPUs (AMD EPYC).", "phonopy, phonon density of states from given force constants (9 atoms): 2 s on 4 vCPUs (AMD EPYC).", "phonopy, phonon dispersion from given force constants (9 atoms): 1 s on 4 vCPUs (AMD EPYC).", "Together these used 59 vCPU-hours."]}}